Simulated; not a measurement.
{"formula": "Cs4Fe2O5", "space_group": "C2/c", "property": "orbital make-up of the electronic states", "method": {"name": "r²SCAN+U (U = 2.5 eV on Fe), with Löwdin's projections of the states", "program": "our DFT code", "known_error": "In our tests on eleven compounds of Cr to Ni, VASP's U, which acts on other orbitals than our DFT code's, gave the d states 1 to 9 points more of the valence edge, in one made the lowest empty state another band's, and moved the d states' centre up by up to 0.4 eV and the anion's p down by up to 0.6 in the five where those were compared, while another choice of orbitals often changes a share by 10 to 60% of itself."}, "notes": ["Our DFT code projects the states on free atoms' orbitals, made orthogonal by Löwdin's method, and our own script averages over energy, so counts and shares are approximate.", "A shell's centre is the mean energy of the middle 80% of its filled states, over all its element's atoms, and its marks are the means around their 10% and 90% points. Its count includes its share of the bonds, so a formally empty shell has one too.", "What a shell has below the lowest energy that is counted, as in the 2s bands of N, O and F, is left out, so its count can be short.", "Energies are from the valence-band top, and states are counted down to −12 eV, or −17 for Cs 5p. A shell may have gaps between its marks, so its centre is a mean and needn't be a level. Weight in a distant band can pull a mark far out, and the centre too.", "The U lowers the filled states of the shell that it acts on and raises the empty ones, so these figures depend on its size.", "The shares of the highest filled and the lowest empty state are means over any states that are degenerate with them. Those within 0.3 eV can differ, since a flatter band nearby can outweigh that state.", "The rest of the states lies in shells that aren't named, such as most elements' outer s, or in no orbital, as between the atoms. At the lowest empty state it is so large that the named shells are a poor description. Most metals' empty p shells aren't projected on, so their neighbours' counts and shares take in part of that weight.", "The empty d shell of Cs isn't projected on, so the other atoms' shares take in part of that weight.", "These states are calculated without spin–orbit coupling, which would split Cs 5p.", "The remaining notes are on the crystal's structure and ground state.", "In our tests on oxides, the gap in r²SCAN with a U missed measured ones by 0.5 eV on average, and was about as often too wide as too narrow.", "r²SCAN+U can choose the wrong magnetic order, or give one to a crystal that really has none."], "caution": "The crystal's structure or ground state is in some doubt; see the notes after the results.", "values": {"filled_shells": {"Cs 5p": {"electrons_per_atom": 5.9, "centre_eV": -8.04, "lower_mark_eV": -8.8, "upper_mark_eV": -7.3}, "Fe 3d": {"electrons_per_atom": 5.8, "centre_eV": -4.68, "lower_mark_eV": -5.9, "upper_mark_eV": -0.9}, "O 2p": {"electrons_per_atom": 5.3, "centre_eV": -1.73, "lower_mark_eV": -4.3, "upper_mark_eV": -0.3}}, "shares_within_0.3_eV_of_the_valence_band_top_percent": {"O 2p": 77, "Fe 3d": 17, "the rest": 5}, "shares_within_0.3_eV_of_the_conduction_band_bottom_percent": {"Fe 3d": 71, "O 2p": 11, "the rest": 18}, "shares_of_the_highest_filled_state_percent": {"O 2p": 82, "Fe 3d": 15, "the rest": 4}, "shares_of_the_lowest_empty_state_percent": {"Fe 3d": 32, "O 2p": 7, "the rest": 61}}, "structure": {"cell": {"a": 7.454, "b": 18.169, "c": 7.689, "beta": 107.13}, "sites": [["Cs", "4e", 0, 0.0183, 0.25], ["Cs", "4e", 0, 0.4661, 0.25], ["Cs", "8f", 0.1542, 0.3214, 0.614], ["Fe", "8f", 0.1487, 0.1585, 0.9006], ["O", "4c", 0.25, 0.25, 0], ["O", "8f", 0.1204, 0.1526, 0.6422], ["O", "8f", 0.2224, 0.4186, 0.9682]], "relaxed_in": "r²SCAN+U (U = 2.5 eV on Fe)", "starting_structure": "a calculated one from the Materials Project"}, "ground_state": {"method": "r²SCAN+U", "program": "our DFT code", "energy_above_hull_meV_per_atom": 0, "magnetic_order": "antiferromagnetic"}, "notes_on_the_results": {"notes": ["The highest energy at which Cs 5p holds most of the states is −7.09 eV, and the next band begins 1.10 eV above that.", "The remaining notes are on the crystal's structure and ground state.", "Learned potentials relaxed some other structures of this formula and put them higher, and DFT didn't calculate them, so one may still be lower."]}, "run_times": {"this_property": ["Our DFT code, r²SCAN+U single point with density of states (22 atoms, 4×4×4 k-mesh, 648-point k-mesh for the density of states, spin-polarised): 13 min on 16 vCPUs (AMD EPYC)."]}}